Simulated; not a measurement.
{"formula": "K2RuONBr5", "space_group": "Pnma", "property": "refractive index and optical absorption", "method": {"name": "r²SCAN+rVV10 by independent particles, moved to HSE06's gap, without excitons, local fields, phonons or spin–orbit coupling", "program": "dft", "known_error": "In our tests on 54 crystals with direct gaps over 1.2 eV, it missed the refractive index measured below the gap by 3% on average, while Abbe numbers were about a quarter too high, and absorption near the edge was often only half the measured."}, "notes": ["If this gap lies between the filled and the empty d levels of Ru, excitations within that shell can absorb light far below it.", "The onsets share the error of HSE06's gap. In our tests on 13 compounds of Ru, Rh or Os without moments, to which it gave under 2.3 eV, HSE06's gap was always wider than the measured one, by 0.35 eV on average.", "Coordinates of k are in the reciprocal axes of the conventional cell.", "The remaining notes are on the crystal's structure and ground state.", "The gap of a halide in r²SCAN+rVV10 is typically 25 to 35% too narrow, by our tests."], "structure": {"cell": {"a": 13.633, "b": 10.778, "c": 7.199}, "sites": [["K", "8d", 0.1424, 0.0014, 0.1532], ["Ru", "4c", 0.1081, 0.25, 0.6779], ["O", "4c", 0.4587, 0.25, 0.1006], ["N", "4c", 0.0137, 0.25, 0.5193], ["Br", "4c", 0.0018, 0.25, 0.9664], ["Br", "4c", 0.2255, 0.25, 0.4036], ["Br", "4c", 0.2573, 0.25, 0.8861], ["Br", "8d", 0.1114, 0.0152, 0.6862]], "relaxed_in": "r²SCAN+rVV10", "starting_structure": "a calculated one from the Materials Project"}, "values": {"refractive_index_at_long_wavelengths": 1.99, "electronic_permittivity": 3.97, "refractive_index_at_589_nm": 2.08, "refractive_index_at_589_nm_by_polarisation": {"along a": 2.09, "along b": 2.0, "along c": 2.15}, "birefringence_at_long_wavelengths": 0.118, "birefringence_at_589_nm": 0.144, "abbe_number": 14, "onset_of_direct_absorption_at_1_per_μm_eV": 3.38, "onset_above_band_gap_eV": 0.27, "onset_of_direct_absorption_at_10_per_μm_eV": 3.82, "direct_absorption_at_589_nm_per_μm": 0, "efficiency_of_an_ideal_solar_cell_0.5_μm_thick_by_direct_absorption_percent": 1.7}, "ground_state": {"method": "r²SCAN+rVV10", "program": "dft", "energy_above_hull_meV_per_atom": 7, "magnetic_order": "none"}, "notes_on_the_results": {"notes": ["Every transition is moved up by 1.17 eV, which makes the least direct gap 3.11 eV, as in HSE06. That is also its band gap.", "The transition across r²SCAN+rVV10's least direct gap, at a point near k = (0, 0, 0.23), is forbidden or nearly so: its Kane energy 2|p|²/m is under 0.01 eV. The first transition at that point whose mean Kane energy is 1 eV or more lies 1.09 eV higher.", "Some polarisation reaches 1 per μm at 3.34 eV, and at 3.44 eV all of them do, a spread of 0.10 eV. By axis, it is first reached at 3.39 eV along a, 3.34 eV along b and 3.44 eV along c.", "Up to 10 eV, the mean ε₂, smoothed by 0.1 eV, has peaks of 5.0 at 4.4 eV, 3.9 at 5.8 eV, 3.6 at 6.6 eV and 3.9 at 9.4 eV.", "Sunlight (AM1.5G) offers 1.3 mA/cm² above the band gap of 3.11 eV, of which a film 500 nm thick on a mirror, with no reflection at its front, absorbs 0.6. With only the radiative loss of a perfect absorber with that gap, a film's efficiency would be 1.7%."]}, "run_times": {"this_property": ["HSE06 single point with band energies (40 atoms, 4 k-points, bands at 8 k-points): 50 s on 32 vCPUs (AMD EPYC).", "r²SCAN+rVV10 single point with independent-particle optics (40 atoms, 16 k-points, 369 bands, k·p interpolation between the k-points): 83 s on 16 vCPUs (AMD EPYC).", "r²SCAN+rVV10 single point with independent-particle optics (40 atoms, 16 k-points, 1 k-point for the optics, 91 empty bands): 48 s on 16 vCPUs (AMD EPYC).", "Together these used 62 vCPU-minutes."]}}